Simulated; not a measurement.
{"formula": "AgBiSnSe3", "space_group": "P2_1/m", "property": "relaxed structure and formation energy", "method": {"name": "r²SCAN+rVV10", "program": "dft"}, "notes": ["A learned potential took the relaxation's first steps, and DFT finished it. No distortion of lower symmetry was looked for, except any that an order of spins or orbitals brings, so the crystal may be unstable against one.", "The values with spin–orbit coupling rest on a further run, with no atom moved. All the others leave it out. In our tests on four compounds of Pb, formation energies lay 0.12 eV per atom below measured enthalpies on average without the coupling, and 0.03 below with it.", "The hull is built from a list of measured and predicted phases of these elements, in the same method. Most of those were relaxed by a learned potential and then loosely by DFT, which in a few left the potential's cell as it was.", "In our tests the cohesive energies of 22 transition metals missed by 0.4 eV per atom on average, and a compound carries its elements' errors in proportion.", "Without spin–orbit coupling, which lowers free atoms of Tl, Pb, Bi and Po, the cohesive energy is too high.", "A label such as Se1 counts that element's sites, in the structure's order.", "Our list of phases has no other structure of this formula, so none was compared.", "Its two gaps alone don't show whether spin–orbit coupling has inverted the bands.", "r²SCAN+rVV10 puts Cu's and Ag's filled d levels too high, so such a compound's gap is typically 0.6 to 1.1 eV too narrow, and can close.", "With spin–orbit coupling a gap in r²SCAN+rVV10 is usually too narrow, unless the bands are inverted, so it needn't be nearer the real one than the gap without."], "structure": {"cell": {"a": 8.428, "b": 4.086, "c": 9.283, "beta": 100.88}, "sites": [["Ag", "2e", 0.0748, 0.25, 0.0917], ["Bi", "2e", 0.6856, 0.25, 0.6406], ["Sn", "2e", 0.2135, 0.25, 0.7761], ["Se", "2e", 0.0866, 0.25, 0.3781], ["Se", "2e", 0.5778, 0.25, 0.3339], ["Se", "2e", 0.7378, 0.25, 0.9915]], "relaxed_in": "r²SCAN+rVV10", "before_relaxation": {"source": "a calculated one from the Alexandria database", "space_group": "P2_1/m", "cell": {"a": 8.646, "b": 4.126, "c": 9.355, "beta": 99.61}, "sites": [["Ag", "2e", 0.075, 0.25, 0.0938], ["Bi", "2e", 0.679, 0.25, 0.6427], ["Sn", "2e", 0.2, 0.25, 0.7698], ["Se", "2e", 0.0956, 0.25, 0.3808], ["Se", "2e", 0.5829, 0.25, 0.338], ["Se", "2e", 0.746, 0.25, 0.999]]}}, "values": {"formation_energy_eV_per_atom": -0.307, "energy_above_hull_meV_per_atom": 74, "cohesive_energy_eV_per_atom": 3.19, "band_gap_eV": 0.98, "gap_is_direct": false, "least_direct_gap_eV": 1.09, "density_g_per_cm3": 7.11, "volume_Å3_per_atom": 26.16, "magnetic_order": "none", "formation_energy_with_spin_orbit_eV_per_atom": -0.261, "band_gap_with_spin_orbit_eV": 0.71, "least_direct_gap_with_spin_orbit_eV": 0.78, "dimensions_of_bonding": 3, "is_polar": false, "nearest_neighbours_Å": {"Ag–Se": 2.64, "Bi–Se": 2.82, "Sn–Se": 2.94}, "neighbours": {"Ag": "4 Se (1 at 2.64, 2 at 2.78 and 1 at 2.82 Å), 2 Ag at 2.80 Å and 1 Sn at 3.35 Å [AgSe₄ tetrahedron, angles 95 to 120°]", "Bi": "6 Se at 2.82 to 3.20 Å [BiSe₆ octahedron, uneven bonds, angles 83 to 96°]", "Sn": "6 Se (2 at 2.94, 2 at 3.00 and 2 at 3.35 Å) and 1 Ag at 3.35 Å [1 more Se at 3.65 Å]", "Se1": "1 Ag at 2.64 Å, 2 Bi at 2.83 Å and 2 Sn at 3.35 Å", "Se2": "3 Bi (1 at 2.82 and 2 at 3.06 Å) and 2 Sn at 3.00 Å", "Se3": "3 Ag (2 at 2.78 and 1 at 2.82 Å), 2 Sn at 2.94 Å and 1 Bi at 3.20 Å"}, "shortest_distances_of_other_pairs_Å": {"Ag–Bi": 3.54}, "lowest_mixture_of_other_formulas": [{"formula": "Bi2Se3", "space_group": "R-3m", "share_of_atoms": 0.417, "formation_energy_eV_per_atom": -0.439, "structure_is_from": "the Materials Project"}, {"formula": "AgSnSe2", "space_group": "R-3m", "share_of_atoms": 0.333, "formation_energy_eV_per_atom": -0.357, "structure_is_from": "the Materials Project"}, {"formula": "SnSe", "space_group": "Pnma", "share_of_atoms": 0.167, "formation_energy_eV_per_atom": -0.478, "structure_is_from": "the Materials Project"}, {"formula": "Ag", "share_of_atoms": 0.083}], "energy_above_that_mixture_meV_per_atom": 74}, "notes_on_the_results": {"notes": ["Through its 4 Se, Ag shares edges with 2 Ag, 2 Bi and 3 Sn, and corners with 2 Ag (Ag–Se–Ag 95°), 1 Bi and 2 Sn. Through its 6 Se, Bi shares edges with 2 Ag, 4 Bi and 2 Sn, and corners with 1 Ag and 8 Sn. Through its 6 Se, Sn shares faces with 2 Sn, edges with 3 Ag and 2 Bi, and corners with 2 Ag and 8 Bi.", "The formation energy is relative to fcc Ag, rhombohedral Bi, grey Sn and trigonal Se.", "No moments survive from a start with parallel spins.", "The band gap is indirect, from a point near k = (0.07, 0.07, −0.31) to a point near k = (0.22, 0.4, 0.35). The least direct gap lies at a point near k = (0.02, 0.09, −0.48). Here k is in the reciprocal axes of the conventional cell."], "on_the_method": {"known_error": "On compounds with a large volume per atom in our tests, it missed measured formation enthalpies by 0.06 eV per atom and volumes by 1.7% on average. Its competing phases and elements may have used any of our builds. Put on one zero, their energies agreed within 0.13 meV per atom in nine of ten, but about one magnetic run in fifty ended in another state."}}, "run_times": {"relaxation_and_ground_state": ["The learned potential PET-MAD, first guess at the structure, which DFT may not use (12 atoms): 10 s on 4 vCPUs (AMD EPYC).", "r²SCAN+rVV10 single point, 2 runs (12 atoms): 11 s (24 k-points) and 22 s (36 k-points, spin-polarised) on 4 vCPUs (AMD EPYC).", "r²SCAN+rVV10 single point (12 atoms, 120 k-points): 11 s on 16 vCPUs (AMD EPYC).", "r²SCAN+rVV10 relaxation, 2 runs (12 atoms, 36 k-points): 8 s (2 steps) and 20 s (11 steps) on 16 vCPUs (AMD EPYC).", "r²SCAN+rVV10 single point with band energies, 4 runs (12 atoms, 36 k-points): from 12 s (bands at 38 k-points) to 16 s (bands at 94 k-points) on 16 vCPUs (AMD EPYC), summing to 54 s.", "r²SCAN+rVV10+SOC single point with band energies, 2 runs (12 atoms, 24 k-points): 15 s (with a search for the band edges over many further k-points) and 16 s (bands at 17 k-points) on 16 vCPUs (AMD EPYC).", "Together these used 36 vCPU-minutes."]}}